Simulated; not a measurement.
{"formula": "KTaO3", "space_group": "Pm-3m", "property": "relaxed structure and ground state", "method": {"name": "revPBE", "program": "dft", "in_general": "The crystal is relaxed with density functional theory in a plane-wave PAW code, using revPBE, a GGA functional, with spin. DFT starts from a learned potential's guess (PET-MAD or PET-OMat) where that lies near the starting structure, and from the starting structure too where the guess goes far. A few collinear magnetic orders are tried wherever a moment survives, and the relaxation keeps the starting symmetry unless such an order lowers it. All this is at 0 K, for perfectly ordered crystals, without zero-point energy, spin–orbit coupling, a Hubbard U or long-range dispersion forces."}, "structure": {"cell": {"a": 4.047}, "sites": [["K", "1a", 0, 0, 0], ["Ta", "1b", 0.5, 0.5, 0.5], ["O", "3c", 0, 0.5, 0.5]], "relaxed_in": "revPBE", "starting_structure": "a measured one from the Crystallography Open Database", "before_relaxation": {"space_group": "Pm-3m", "cell": {"a": 3.988}, "sites": [["K", "1a", 0, 0, 0], ["Ta", "1b", 0.5, 0.5, 0.5], ["O", "3c", 0, 0.5, 0.5]]}}, "values": {"volume_Å3_per_atom": 13.26, "density_g_per_cm3": 6.71, "formation_energy_eV_per_atom": -2.489, "band_gap_eV": 2.16, "least_direct_gap_eV": 2.78, "magnetic_order": "none"}, "measured": ["Measured at 298 K: a = 3.988 Å (Zhurova et al., Acta Crystallographica B, 2000; COD 2102087). The relaxed volume is 4.5% larger."], "notes_on_the_results": {"notes": ["Relaxed KTaO₃: space group Pm-3m, 5 atoms in the primitive cell, 13.26 Å³ per atom, 6.71 g/cm³", "Neighbours: K has 12 O at 2.86 Å [KO₁₂ cuboctahedron]. Ta has 6 O at 2.02 Å [TaO₆ octahedron]. O has 2 Ta at 2.02 Å (180° apart) and 4 K at 2.86 Å. The shortest K–Ta distance is 3.50 Å.", "Formation energy: −2.489 eV per atom, from bcc K (space group Im-3m), bcc Ta (space group Im-3m) and O₂ molecules.", "Magnetism: no moments survive from a start with parallel spins.", "Band gap (revPBE): 2.16 eV, indirect, from R to Γ. The least direct gap is 2.78 eV, at Γ."]}, "run_times": {"this_calculation": ["revPBE single point, 2 runs (5 atoms): 2 s (128 k-points, spin-polarised) and 2 s (9×9×9 k-mesh) on 4 vCPUs.", "revPBE relaxation (5 atoms, 128 k-points, 5 steps): 4 s on 4 vCPUs (Intel Xeon).", "revPBE single point with band energies, 2 runs (5 atoms, 128 k-points): 1 s (bands at 49 k-points) and 1 s (bands at 4 k-points) on 4 vCPUs.", "Together these used 40 vCPU-seconds."]}}